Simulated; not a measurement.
{"material": "amorphous Nb₀.₉Nd₀.₁O₂.₄ on 4H-SiC", "family": "amorphous insulators on GaN and silicon carbide", "design": {"channel": "4H-SiC", "host": "Nb", "guest": "Nd", "share": 0.1, "nitrogen": 0}, "what": "one periodic stack of amorphous Nb₀.₉Nd₀.₁O₂.₄ and 4H-SiC(0001), with two interfaces", "formula": "Nb25Nd3C120H24O79Si120", "method": "Quenched from the melt with the learned potential PET-MAD, and partly relaxed in r²SCAN (our DFT code) with the channel's inner planes held. The barriers use this stack's line-up, HSE06 edges for the channel, and dielectric-dependent PBE0 edges for the vibrating glass. The channel is two mirrored halves, whose backs are capped with hydrogen and face each other across a gap.", "check_against_measurements": {"summary": "Barriers for holes were compared with 18 photoemission values from three groups, mostly of simple oxides on GaN. A change of insulator within one group's values was 0.63 eV off, against 1.03 eV for predicting no change, but among the metal oxides alone it was hardly better than predicting no change. Barriers for electrons failed the same check (1.6 eV off, no better than no change), and oxynitrides, the interface's own dipole and the other properties are unchecked.", "properties": {"barrier for holes": {"bar": "missed, with an error in a change of 0.63 eV, where 0.5 was allowed and predicting no change gives 1.03", "least_change_taken_as_resolved": "0.65 eV"}}, "failed": {"barrier for electrons": "an error in a change of 1.63 eV, against a bar of 0.50 and 1.60 for predicting no change"}}, "known_limit": "Against 12 measured cases on GaN and SiC, ten of this method's conduction edges were within about 0.8 eV, as often high as low. MgO's was about 3 eV too low, and that of an oxide of Al and Ti 1.5 eV too high. So a change in the barrier for electrons between insulators was no better than predicting none. Where our DFT code holds a lanthanide's 4f shell in the core, it uses pslibrary's PAW files with an added f projector. That projector was set by agreement with VASP, so a repeat in VASP isn't wholly independent.", "caveats": ["The learned potential treated Nd as La. DFT has Nd with its 4f shell in the core, so the edges leave out any 4f levels.", "By our own rule, a cell is partly crystallised if its cations' strongest Bragg peak is over half a perfect crystal's. Glassy ones have 0.15 to 0.4 of it, and some lie between.", "The hybrid's gaps of these glasses can miss those of real films by about 2 eV either way. Silica's is 9.9 eV against a measured 8.9 (Afanas'ev and Stesmans, 2000), and MgO's barriers on GaN are 2.3 eV for holes and 0.1 for electrons, against a measured 1.2 and 2.8 (Supardan and colleagues, 2019)."], "quench_ps": 14.4, "partly_crystallised": false, "strongest_bragg_peak_of_the_cations": 0.323, "barriers_ev": {"electrons": 0.054, "holes": 2.194}, "r2scan_gap_at_one_k_point_ev": 2.175, "largest_force_left_ev_angstrom": 0.115, "structure_from_learned_potential": {"lattice_angstrom": [[9.228, 5.328, 0.0], [-9.228, 5.328, 0.0], [0.0, 0.0, 46.759]], "sites_fractional": [["Si", 0.9998, 0.5061, 0.5882], ["Si", 0.1668, 0.8337, 0.5859], ["Si", 0.0001, 0.0039, 0.5865], ["Si", 0.1656, 0.3345, 0.5856], ["Si", 0.3295, 0.6655, 0.5856], ["Si", 0.3301, 0.1679, 0.5859], ["Si", 0.4981, 0.5032, 0.5859], ["Si", 0.6661, 0.8384, 0.5839], ["Si", 0.4978, 0.0007, 0.5847], ["Si", 0.6646, 0.3293, 0.5877], ["Si", 0.8252, 0.6647, 0.5867], ["Si", 0.8287, 0.167, 0.5863], ["C", 0.1652, 0.6675, 0.5722], ["C", 0.3312, 0.0018, 0.5725], ["C", 0.1649, 0.168, 0.572], ["C", 0.3318, 0.5005, 0.5722], ["C", 0.4967, 0.833, 0.5723], ["C", 0.4999, 0.3353, 0.574], ["C", 0.6637, 0.6687, 0.572], ["C", 0.8342, 0.003, 0.5724], ["C", 0.6639, 0.1668, 0.5718], ["C", 0.8299, 0.4995, 0.574], ["C", 0.9965, 0.8327, 0.5742], ["C", 0.9981, 0.3363, 0.5741], ["Si", 0.1661, 0.6664, 0.5323], ["Si", 0.3329, 0.0004, 0.5322], ["Si", 0.1662, 0.1668, 0.5321], ["Si", 0.333, 0.5, 0.5321], ["Si", 0.4991, 0.8331, 0.5319], ["Si", 0.5002, 0.3337, 0.5328], ["Si", 0.6662, 0.6667, 0.5319], ["Si", 0.834, 0.0009, 0.5321], ["Si", 0.6664, 0.1672, 0.5321], ["Si", 0.8328, 0.4997, 0.533], ["Si", 0.9992, 0.833, 0.5329], ["Si", 0.9996, 0.3342, 0.533], ["C", 0.1667, 0.5, 0.5189], ["C", 0.3333, 0.8333, 0.5189], ["C", 0.1667, 1.0, 0.5189], ["C", 0.3333, 0.3333, 0.5189], ["C", 0.5, 0.6667, 0.5189], ["C", 0.5, 0.1667, 0.5189], ["C", 0.6667, 0.5, 0.5189], ["C", 0.8333, 0.8333, 0.5189], ["C", 0.6667, 1.0, 0.5189], ["C", 0.8333, 0.3333, 0.5189], ["C", 0.0, 0.6667, 0.5189], ["C", 0.0, 0.1667, 0.5189], ["Si", 0.1667, 0.5, 0.4784], ["Si", 0.3333, 0.8333, 0.4784], ["Si", 0.1667, 1.0, 0.4784], ["Si", 0.3333, 0.3333, 0.4784], ["Si", 0.5, 0.6667, 0.4784], ["Si", 0.5, 0.1667, 0.4784], ["Si", 0.6667, 0.5, 0.4784], ["Si", 0.8333, 0.8333, 0.4784], ["Si", 0.6667, 1.0, 0.4784], ["Si", 0.8333, 0.3333, 0.4784], ["Si", 0.0, 0.6667, 0.4784], ["Si", 0.0, 0.1667, 0.4784], ["C", 0.1667, 0.6667, 0.4649], ["C", 0.3333, 0.0, 0.4649], ["C", 0.1667, 0.1667, 0.4649], ["C", 0.3333, 0.5, 0.4649], ["C", 0.5, 0.8333, 0.4649], ["C", 0.5, 0.3333, 0.4649], ["C", 0.6667, 0.6667, 0.4649], ["C", 0.8333, 0.0, 0.4649], ["C", 0.6667, 0.1667, 0.4649], ["C", 0.8333, 0.5, 0.4649], ["C", 0.0, 0.8333, 0.4649], ["C", 0.0, 0.3333, 0.4649], ["Si", 0.1667, 0.6667, 0.4245], ["Si", 0.3333, 0.0, 0.4245], ["Si", 0.1667, 0.1667, 0.4245], ["Si", 0.3333, 0.5, 0.4245], ["Si", 0.5, 0.8333, 0.4245], ["Si", 0.5, 0.3333, 0.4245], ["Si", 0.6667, 0.6667, 0.4245], ["Si", 0.8333, 0.0, 0.4245], ["Si", 0.6667, 0.1667, 0.4245], ["Si", 0.8333, 0.5, 0.4245], ["Si", 0.0, 0.8333, 0.4245], ["Si", 0.0, 0.3333, 0.4245], ["C", 1.0, 0.5, 0.4112], ["C", 0.1667, 0.8333, 0.4112], ["C", 0.0, 0.0, 0.4112], ["C", 0.1667, 0.3333, 0.4112], ["C", 0.3333, 0.6667, 0.4112], ["C", 0.3333, 0.1667, 0.4112], ["C", 0.5, 0.5, 0.4112], ["C", 0.6667, 0.8333, 0.4112], ["C", 0.5, 1.0, 0.4112], ["C", 0.6667, 0.3333, 0.4112], ["C", 0.8333, 0.6667, 0.4112], ["C", 0.8333, 0.1667, 0.4112], ["Si", 1.0, 0.5, 0.3707], ["Si", 0.1667, 0.8333, 0.3707], ["Si", 0.0, 0.0, 0.3707], ["Si", 0.1667, 0.3333, 0.3707], ["Si", 0.3333, 0.6667, 0.3707], ["Si", 0.3333, 0.1667, 0.3707], ["Si", 0.5, 0.5, 0.3707], ["Si", 0.6667, 0.8333, 0.3707], ["Si", 0.5, 1.0, 0.3707], ["Si", 0.6667, 0.3333, 0.3707], ["Si", 0.8333, 0.6667, 0.3707], ["Si", 0.8333, 0.1667, 0.3707], ["C", 0.1667, 0.6667, 0.3572], ["C", 0.3333, 0.0, 0.3572], ["C", 0.1667, 0.1667, 0.3572], ["C", 0.3333, 0.5, 0.3572], ["C", 0.5, 0.8333, 0.3572], ["C", 0.5, 0.3333, 0.3572], ["C", 0.6667, 0.6667, 0.3572], ["C", 0.8333, 0.0, 0.3572], ["C", 0.6667, 0.1667, 0.3572], ["C", 0.8333, 0.5, 0.3572], ["C", 0.0, 0.8333, 0.3572], ["C", 0.0, 0.3333, 0.3572], ["H", 0.1667, 0.6667, 0.3343], ["H", 0.3333, 0.0, 0.3343], ["H", 0.1667, 0.1667, 0.3343], ["H", 0.3333, 0.5, 0.3343], ["H", 0.5, 0.8333, 0.3343], ["H", 0.5, 0.3333, 0.3343], ["H", 0.6667, 0.6667, 0.3343], ["H", 0.8333, 0.0, 0.3343], ["H", 0.6667, 0.1667, 0.3343], ["H", 0.8333, 0.5, 0.3343], ["H", 0.0, 0.8333, 0.3343], ["H", 0.0, 0.3333, 0.3343], ["Si", 0.0027, 0.5041, 0.0002], ["Si", 0.1734, 0.8408, 0.9959], ["Si", 0.0016, 0.0057, 0.0013], ["Si", 0.1657, 0.3359, 0.0015], ["Si", 0.3342, 0.6675, 0.0004], ["Si", 0.3358, 0.1801, 0.9974], ["Si", 0.5097, 0.5097, 0.9987], ["Si", 0.6686, 0.8407, 0.0002], ["Si", 0.5023, 0.0052, 0.0002], ["Si", 0.6724, 0.3395, 0.0009], ["Si", 0.8373, 0.6726, 0.0002], ["Si", 0.8348, 0.1711, 0.0017], ["C", 0.1689, 0.6729, 0.0124], ["C", 0.3352, 0.0085, 0.0111], ["C", 0.169, 0.1713, 0.0139], ["C", 0.3373, 0.5018, 0.013], ["C", 0.4996, 0.8363, 0.0134], ["C", 0.5045, 0.34, 0.0125], ["C", 0.6715, 0.675, 0.0135], ["C", 0.8345, 0.0043, 0.0144], ["C", 0.6679, 0.1705, 0.0141], ["C", 0.8376, 0.5059, 0.014], ["C", 0.0062, 0.8388, 0.012], ["C", 0.0006, 0.3377, 0.0147], ["Si", 0.1669, 0.6684, 0.0532], ["Si", 0.333, 0.0015, 0.0527], ["Si", 0.1675, 0.1674, 0.054], ["Si", 0.3344, 0.5002, 0.0536], ["Si", 0.4997, 0.8336, 0.0538], ["Si", 0.5003, 0.3343, 0.0533], ["Si", 0.6673, 0.668, 0.0537], ["Si", 0.8333, 0.0004, 0.0543], ["Si", 0.6666, 0.1672, 0.0542], ["Si", 0.8341, 0.501, 0.054], ["Si", 0.0017, 0.8341, 0.0531], ["Si", 1.0, 0.3341, 0.0544], ["C", 0.1667, 0.5, 0.0672], ["C", 0.3333, 0.8333, 0.0672], ["C", 0.1667, 1.0, 0.0672], ["C", 0.3333, 0.3333, 0.0672], ["C", 0.5, 0.6667, 0.0672], ["C", 0.5, 0.1667, 0.0672], ["C", 0.6667, 0.5, 0.0672], ["C", 0.8333, 0.8333, 0.0672], ["C", 0.6667, 1.0, 0.0672], ["C", 0.8333, 0.3333, 0.0672], ["C", 0.0, 0.6667, 0.0672], ["C", 0.0, 0.1667, 0.0672], ["Si", 0.1667, 0.5, 0.1077], ["Si", 0.3333, 0.8333, 0.1077], ["Si", 0.1667, 1.0, 0.1077], ["Si", 0.3333, 0.3333, 0.1077], ["Si", 0.5, 0.6667, 0.1077], ["Si", 0.5, 0.1667, 0.1077], ["Si", 0.6667, 0.5, 0.1077], ["Si", 0.8333, 0.8333, 0.1077], ["Si", 0.6667, 1.0, 0.1077], ["Si", 0.8333, 0.3333, 0.1077], ["Si", 0.0, 0.6667, 0.1077], ["Si", 0.0, 0.1667, 0.1077], ["C", 0.1667, 0.6667, 0.1212], ["C", 0.3333, 0.0, 0.1212], ["C", 0.1667, 0.1667, 0.1212], ["C", 0.3333, 0.5, 0.1212], ["C", 0.5, 0.8333, 0.1212], ["C", 0.5, 0.3333, 0.1212], ["C", 0.6667, 0.6667, 0.1212], ["C", 0.8333, 0.0, 0.1212], ["C", 0.6667, 0.1667, 0.1212], ["C", 0.8333, 0.5, 0.1212], ["C", 0.0, 0.8333, 0.1212], ["C", 0.0, 0.3333, 0.1212], ["Si", 0.1667, 0.6667, 0.1616], ["Si", 0.3333, 0.0, 0.1616], ["Si", 0.1667, 0.1667, 0.1616], ["Si", 0.3333, 0.5, 0.1616], ["Si", 0.5, 0.8333, 0.1616], ["Si", 0.5, 0.3333, 0.1616], ["Si", 0.6667, 0.6667, 0.1616], ["Si", 0.8333, 0.0, 0.1616], ["Si", 0.6667, 0.1667, 0.1616], ["Si", 0.8333, 0.5, 0.1616], ["Si", 0.0, 0.8333, 0.1616], ["Si", 0.0, 0.3333, 0.1616], ["C", 1.0, 0.5, 0.1749], ["C", 0.1667, 0.8333, 0.1749], ["C", 0.0, 0.0, 0.1749], ["C", 0.1667, 0.3333, 0.1749], ["C", 0.3333, 0.6667, 0.1749], ["C", 0.3333, 0.1667, 0.1749], ["C", 0.5, 0.5, 0.1749], ["C", 0.6667, 0.8333, 0.1749], ["C", 0.5, 1.0, 0.1749], ["C", 0.6667, 0.3333, 0.1749], ["C", 0.8333, 0.6667, 0.1749], ["C", 0.8333, 0.1667, 0.1749], ["Si", 1.0, 0.5, 0.2154], ["Si", 0.1667, 0.8333, 0.2154], ["Si", 0.0, 0.0, 0.2154], ["Si", 0.1667, 0.3333, 0.2154], ["Si", 0.3333, 0.6667, 0.2154], ["Si", 0.3333, 0.1667, 0.2154], ["Si", 0.5, 0.5, 0.2154], ["Si", 0.6667, 0.8333, 0.2154], ["Si", 0.5, 1.0, 0.2154], ["Si", 0.6667, 0.3333, 0.2154], ["Si", 0.8333, 0.6667, 0.2154], ["Si", 0.8333, 0.1667, 0.2154], ["C", 0.1667, 0.6667, 0.2289], ["C", 0.3333, 0.0, 0.2289], ["C", 0.1667, 0.1667, 0.2289], ["C", 0.3333, 0.5, 0.2289], ["C", 0.5, 0.8333, 0.2289], ["C", 0.5, 0.3333, 0.2289], ["C", 0.6667, 0.6667, 0.2289], ["C", 0.8333, 0.0, 0.2289], ["C", 0.6667, 0.1667, 0.2289], ["C", 0.8333, 0.5, 0.2289], ["C", 0.0, 0.8333, 0.2289], ["C", 0.0, 0.3333, 0.2289], ["H", 0.1667, 0.6667, 0.2518], ["H", 0.3333, 0.0, 0.2518], ["H", 0.1667, 0.1667, 0.2518], ["H", 0.3333, 0.5, 0.2518], ["H", 0.5, 0.8333, 0.2518], ["H", 0.5, 0.3333, 0.2518], ["H", 0.6667, 0.6667, 0.2518], ["H", 0.8333, 0.0, 0.2518], ["H", 0.6667, 0.1667, 0.2518], ["H", 0.8333, 0.5, 0.2518], ["H", 0.0, 0.8333, 0.2518], ["H", 0.0, 0.3333, 0.2518], ["O", 0.3222, 0.647, 0.9658], ["Nb", 0.3509, 0.2573, 0.9207], ["O", 0.6876, 0.2875, 0.734], ["Nb", 0.6451, 0.9905, 0.9386], ["O", 0.6083, 0.4234, 0.6896], ["O", 0.5398, 0.5327, 0.9643], ["O", 0.1992, 0.8379, 0.7688], ["Nb", 0.5299, 0.8874, 0.8683], ["O", 0.3208, 0.8431, 0.6748], ["O", 0.5441, 0.3864, 0.9188], ["Nd", 0.8117, 0.5022, 0.6604], ["O", 0.3194, 0.8986, 0.8774], ["O", 0.2686, 0.2629, 0.812], ["O", 0.6671, 0.8625, 0.9654], ["O", 0.9991, 0.0252, 0.9668], ["O", 0.9456, 0.3151, 0.7206], ["O", 0.1946, 0.0479, 0.8526], ["Nb", 0.1982, 0.5166, 0.9368], ["O", 0.5088, 0.1224, 0.6746], ["Nb", 0.1707, 0.1399, 0.6485], ["Nb", 0.1801, 0.705, 0.6504], ["Nb", 0.4785, 0.3529, 0.8027], ["O", 0.0153, 0.0214, 0.6215], ["O", 0.1509, 0.591, 0.7315], ["O", 0.6639, 0.3113, 0.6228], ["O", 0.8841, 0.6621, 0.7245], ["O", 0.7823, 0.0462, 0.725], ["O", 0.8312, 0.1711, 0.9663], ["Nb", 0.0037, 0.1613, 0.94], ["O", 0.4901, 0.2504, 0.8348], ["Nb", 0.3417, 1.0, 0.7001], ["Nb", 0.772, 0.6241, 0.7649], ["O", 0.3301, 0.2933, 0.8805], ["O", 0.0068, 0.1269, 0.6784], ["O", 0.5692, 0.0644, 0.8559], ["Nb", 0.2001, 0.2549, 0.8497], ["Nb", 0.3683, 0.049, 0.8479], ["O", 0.5964, 0.5186, 0.7429], ["O", 0.4537, 0.5342, 0.8035], ["O", 0.1808, 0.3372, 0.6207], ["O", 0.3323, 0.2128, 0.9633], ["O", 0.6709, 0.8451, 0.6195], ["O", 0.3396, 0.0771, 0.9163], ["O", 0.8282, 0.8139, 0.7618], ["O", 0.0527, 0.8322, 0.9057], ["O", 0.3145, 0.1653, 0.6208], ["Nb", 0.6579, 0.7061, 0.6449], ["O", 0.1794, 0.83, 0.6205], ["O", 0.6956, 0.3508, 0.9661], ["O", 0.4683, 0.2583, 0.7704], ["O", 0.8348, 0.6705, 0.9655], ["O", 0.3642, 0.1818, 0.7152], ["Nb", 0.3265, 0.5875, 0.8149], ["O", 0.4084, 0.7472, 0.8412], ["O", 0.4125, 0.7647, 0.7833], ["O", 0.0332, 0.6832, 0.6725], ["O", 0.1887, 0.8479, 0.9606], ["O", 0.2137, 0.3476, 0.7446], ["O", 0.92, 0.2644, 0.7743], ["O", 0.1897, 0.0179, 0.6717], ["Nb", 0.6935, 0.5718, 0.9355], ["O", 0.1864, 0.532, 0.6675], ["Nb", 0.6418, 0.1261, 0.6469], ["O", 0.169, 0.5134, 0.7888], ["O", 0.6963, 0.8844, 0.8636], ["O", 0.3579, 0.9702, 0.8124], ["O", 0.1424, 0.3291, 0.9666], ["Nd", 0.9287, 0.8937, 0.7127], ["O", 0.6958, 0.179, 0.921], ["O", 0.2897, 0.3258, 0.6679], ["O", 0.491, 0.6403, 0.6672], ["O", 0.2313, 0.4517, 0.8445], ["O", 0.0073, 0.5326, 0.6227], ["Nb", 0.7611, 0.1739, 0.7512], ["O", 0.4987, 0.5226, 0.6213], ["O", 0.8202, 0.2912, 0.6685], ["O", 0.5171, 0.0062, 0.9652], ["O", 0.2054, 0.6693, 0.9154], ["O", 0.939, 0.6003, 0.7718], ["O", 0.725, 0.7099, 0.9112], ["O", 0.5028, 0.0016, 0.6197], ["Nb", 0.5453, 0.3405, 0.7243], ["O", 0.0037, 0.4929, 0.965], ["O", 0.8048, 0.1545, 0.6203], ["O", 0.0089, 0.1495, 0.857], ["Nb", 0.2208, 0.8625, 0.9176], ["O", 0.6781, 0.516, 0.7985], ["O", 0.6142, 0.0677, 0.7766], ["Nb", 0.872, 0.1744, 0.6903], ["Nb", 0.3135, 0.4914, 0.6497], ["O", 0.7901, 0.7628, 0.6733], ["O", 0.1432, 0.8824, 0.7181], ["Nb", 0.0723, 0.7047, 0.7417], ["O", 0.1162, 0.1372, 0.9144], ["O", 0.4236, 0.9651, 0.7324], ["O", 0.826, 0.503, 0.9183], ["O", 0.3188, 0.6525, 0.6208], ["O", 0.8331, 0.0282, 0.9201], ["O", 0.5189, 0.8728, 0.9108], ["O", 0.7907, 0.6541, 0.6216], ["Nb", 0.0999, 0.4115, 0.7531], ["Nb", 0.8306, 0.3567, 0.9371], ["O", 0.0025, 0.3432, 0.923], ["Nd", 0.9194, 0.9325, 0.8818], ["Nb", 0.4026, 0.9215, 0.7752], ["O", 0.6993, 0.0204, 0.6711], ["O", 0.3029, 0.4434, 0.9222]]}, "structure_after_r2scan": {"lattice_angstrom": [[9.228, 5.328, 0.0], [-9.228, 5.328, 0.0], [0.0, 0.0, 46.759]], "sites_fractional": [["Si", 0.9991, 0.5019, 0.5877], ["Si", 0.1665, 0.83, 0.5859], ["Si", 0.001, 0.0004, 0.5865], ["Si", 0.1654, 0.3306, 0.5855], ["Si", 0.3288, 0.6615, 0.5857], ["Si", 0.3305, 0.1645, 0.5857], ["Si", 0.4975, 0.4996, 0.5855], ["Si", 0.6666, 0.8351, 0.5842], ["Si", 0.4976, 0.9974, 0.5846], ["Si", 0.6643, 0.3257, 0.5876], ["Si", 0.8247, 0.6605, 0.5864], ["Si", 0.8285, 0.1631, 0.5863], ["C", 0.1649, 0.6643, 0.5722], ["C", 0.331, 0.9985, 0.5725], ["C", 0.1652, 0.165, 0.572], ["C", 0.3314, 0.4974, 0.5721], ["C", 0.4968, 0.8298, 0.5726], ["C", 0.4998, 0.3323, 0.574], ["C", 0.6635, 0.6659, 0.572], ["C", 0.8346, 0.9999, 0.5726], ["C", 0.6639, 0.1638, 0.5717], ["C", 0.8296, 0.4962, 0.5738], ["C", 0.9964, 0.8293, 0.5743], ["C", 0.9979, 0.3328, 0.5741], ["Si", 0.1661, 0.6658, 0.5322], ["Si", 0.3328, 0.9998, 0.5322], ["Si", 0.1662, 0.1662, 0.5321], ["Si", 0.3329, 0.4995, 0.532], ["Si", 0.4991, 0.8324, 0.5321], ["Si", 0.5003, 0.3331, 0.5327], ["Si", 0.6661, 0.6664, 0.5319], ["Si", 0.834, 0.0003, 0.5322], ["Si", 0.6663, 0.1667, 0.532], ["Si", 0.8326, 0.499, 0.5329], ["Si", 0.9991, 0.8323, 0.5329], ["Si", 0.9995, 0.3335, 0.533], ["C", 0.1667, 0.5, 0.5189], ["C", 0.3333, 0.8333, 0.5189], ["C", 0.1667, 1.0, 0.5189], ["C", 0.3333, 0.3333, 0.5189], ["C", 0.5, 0.6667, 0.5189], ["C", 0.5, 0.1667, 0.5189], ["C", 0.6667, 0.5, 0.5189], ["C", 0.8333, 0.8333, 0.5189], ["C", 0.6667, 1.0, 0.5189], ["C", 0.8333, 0.3333, 0.5189], ["C", 0.0, 0.6667, 0.5189], ["C", 0.0, 0.1667, 0.5189], ["Si", 0.1667, 0.5, 0.4784], ["Si", 0.3333, 0.8333, 0.4784], ["Si", 0.1667, 1.0, 0.4784], ["Si", 0.3333, 0.3333, 0.4784], ["Si", 0.5, 0.6667, 0.4784], ["Si", 0.5, 0.1667, 0.4784], ["Si", 0.6667, 0.5, 0.4784], ["Si", 0.8333, 0.8333, 0.4784], ["Si", 0.6667, 1.0, 0.4784], ["Si", 0.8333, 0.3333, 0.4784], ["Si", 0.0, 0.6667, 0.4784], ["Si", 0.0, 0.1667, 0.4784], ["C", 0.1667, 0.6667, 0.4649], ["C", 0.3333, 0.0, 0.4649], ["C", 0.1667, 0.1667, 0.4649], ["C", 0.3333, 0.5, 0.4649], ["C", 0.5, 0.8333, 0.4649], ["C", 0.5, 0.3333, 0.4649], ["C", 0.6667, 0.6667, 0.4649], ["C", 0.8333, 0.0, 0.4649], ["C", 0.6667, 0.1667, 0.4649], ["C", 0.8333, 0.5, 0.4649], ["C", 0.0, 0.8333, 0.4649], ["C", 0.0, 0.3333, 0.4649], ["Si", 0.1667, 0.6667, 0.4245], ["Si", 0.3333, 0.0, 0.4245], ["Si", 0.1667, 0.1667, 0.4245], ["Si", 0.3333, 0.5, 0.4245], ["Si", 0.5, 0.8333, 0.4245], ["Si", 0.5, 0.3333, 0.4245], ["Si", 0.6667, 0.6667, 0.4245], ["Si", 0.8333, 0.0, 0.4245], ["Si", 0.6667, 0.1667, 0.4245], ["Si", 0.8333, 0.5, 0.4245], ["Si", 0.0, 0.8333, 0.4245], ["Si", 0.0, 0.3333, 0.4245], ["C", 1.0, 0.5, 0.4112], ["C", 0.1667, 0.8333, 0.4112], ["C", 0.0, 0.0, 0.4112], ["C", 0.1667, 0.3333, 0.4112], ["C", 0.3333, 0.6667, 0.4112], ["C", 0.3333, 0.1667, 0.4112], ["C", 0.5, 0.5, 0.4112], ["C", 0.6667, 0.8333, 0.4112], ["C", 0.5, 1.0, 0.4112], ["C", 0.6667, 0.3333, 0.4112], ["C", 0.8333, 0.6667, 0.4112], ["C", 0.8333, 0.1667, 0.4112], ["Si", 1.0, 0.5, 0.3707], ["Si", 0.1667, 0.8333, 0.3707], ["Si", 0.0, 0.0, 0.3707], ["Si", 0.1667, 0.3333, 0.3707], ["Si", 0.3333, 0.6667, 0.3707], ["Si", 0.3333, 0.1667, 0.3707], ["Si", 0.5, 0.5, 0.3707], ["Si", 0.6667, 0.8333, 0.3707], ["Si", 0.5, 1.0, 0.3707], ["Si", 0.6667, 0.3333, 0.3707], ["Si", 0.8333, 0.6667, 0.3707], ["Si", 0.8333, 0.1667, 0.3707], ["C", 0.1667, 0.6667, 0.3572], ["C", 0.3333, 0.0, 0.3572], ["C", 0.1667, 0.1667, 0.3572], ["C", 0.3333, 0.5, 0.3572], ["C", 0.5, 0.8333, 0.3572], ["C", 0.5, 0.3333, 0.3572], ["C", 0.6667, 0.6667, 0.3572], ["C", 0.8333, 0.0, 0.3572], ["C", 0.6667, 0.1667, 0.3572], ["C", 0.8333, 0.5, 0.3572], ["C", 0.0, 0.8333, 0.3572], ["C", 0.0, 0.3333, 0.3572], ["H", 0.1667, 0.6667, 0.3343], ["H", 0.3333, 0.0, 0.3343], ["H", 0.1667, 0.1667, 0.3343], ["H", 0.3333, 0.5, 0.3343], ["H", 0.5, 0.8333, 0.3343], ["H", 0.5, 0.3333, 0.3343], ["H", 0.6667, 0.6667, 0.3343], ["H", 0.8333, 0.0, 0.3343], ["H", 0.6667, 0.1667, 0.3343], ["H", 0.8333, 0.5, 0.3343], ["H", 0.0, 0.8333, 0.3343], ["H", 0.0, 0.3333, 0.3343], ["Si", 0.0016, 0.5001, 0.0001], ["Si", 0.1722, 0.8364, 0.9961], ["Si", 0.0004, 0.0021, 0.0017], ["Si", 0.1645, 0.3319, 0.0018], ["Si", 0.333, 0.6633, 0.0004], ["Si", 0.3344, 0.1753, 0.9976], ["Si", 0.5079, 0.5054, 0.9991], ["Si", 0.668, 0.837, 0.0006], ["Si", 0.5011, 0.0014, 0.0002], ["Si", 0.6713, 0.336, 0.001], ["Si", 0.8364, 0.6688, 0.0004], ["Si", 0.8339, 0.1672, 0.0018], ["C", 0.1681, 0.6692, 0.0123], ["C", 0.3344, 0.0048, 0.011], ["C", 0.1683, 0.1678, 0.014], ["C", 0.3362, 0.4984, 0.0131], ["C", 0.4985, 0.8327, 0.0134], ["C", 0.5033, 0.3362, 0.0125], ["C", 0.6705, 0.6715, 0.0135], ["C", 0.8338, 0.0012, 0.0146], ["C", 0.6671, 0.1672, 0.0139], ["C", 0.8368, 0.5026, 0.0139], ["C", 0.0052, 0.8355, 0.012], ["C", 0.9998, 0.3344, 0.0146], ["Si", 0.1666, 0.6676, 0.0532], ["Si", 0.3329, 0.0008, 0.0527], ["Si", 0.1674, 0.1669, 0.054], ["Si", 0.3342, 0.4995, 0.0537], ["Si", 0.4994, 0.8329, 0.0538], ["Si", 0.5002, 0.3335, 0.0533], ["Si", 0.6672, 0.6674, 0.0538], ["Si", 0.8332, 1.0, 0.0544], ["Si", 0.6665, 0.1666, 0.0541], ["Si", 0.8341, 0.5005, 0.054], ["Si", 0.0015, 0.8334, 0.0532], ["Si", 0.9996, 0.3334, 0.0544], ["C", 0.1667, 0.5, 0.0672], ["C", 0.3333, 0.8333, 0.0672], ["C", 0.1667, 1.0, 0.0672], ["C", 0.3333, 0.3333, 0.0672], ["C", 0.5, 0.6667, 0.0672], ["C", 0.5, 0.1667, 0.0672], ["C", 0.6667, 0.5, 0.0672], ["C", 0.8333, 0.8333, 0.0672], ["C", 0.6667, 1.0, 0.0672], ["C", 0.8333, 0.3333, 0.0672], ["C", 0.0, 0.6667, 0.0672], ["C", 0.0, 0.1667, 0.0672], ["Si", 0.1667, 0.5, 0.1077], ["Si", 0.3333, 0.8333, 0.1077], ["Si", 0.1667, 1.0, 0.1077], ["Si", 0.3333, 0.3333, 0.1077], ["Si", 0.5, 0.6667, 0.1077], ["Si", 0.5, 0.1667, 0.1077], ["Si", 0.6667, 0.5, 0.1077], ["Si", 0.8333, 0.8333, 0.1077], ["Si", 0.6667, 1.0, 0.1077], ["Si", 0.8333, 0.3333, 0.1077], ["Si", 0.0, 0.6667, 0.1077], ["Si", 0.0, 0.1667, 0.1077], ["C", 0.1667, 0.6667, 0.1212], ["C", 0.3333, 0.0, 0.1212], ["C", 0.1667, 0.1667, 0.1212], ["C", 0.3333, 0.5, 0.1212], ["C", 0.5, 0.8333, 0.1212], ["C", 0.5, 0.3333, 0.1212], ["C", 0.6667, 0.6667, 0.1212], ["C", 0.8333, 0.0, 0.1212], ["C", 0.6667, 0.1667, 0.1212], ["C", 0.8333, 0.5, 0.1212], ["C", 0.0, 0.8333, 0.1212], ["C", 0.0, 0.3333, 0.1212], ["Si", 0.1667, 0.6667, 0.1616], ["Si", 0.3333, 0.0, 0.1616], ["Si", 0.1667, 0.1667, 0.1616], ["Si", 0.3333, 0.5, 0.1616], ["Si", 0.5, 0.8333, 0.1616], ["Si", 0.5, 0.3333, 0.1616], ["Si", 0.6667, 0.6667, 0.1616], ["Si", 0.8333, 0.0, 0.1616], ["Si", 0.6667, 0.1667, 0.1616], ["Si", 0.8333, 0.5, 0.1616], ["Si", 0.0, 0.8333, 0.1616], ["Si", 0.0, 0.3333, 0.1616], ["C", 1.0, 0.5, 0.1749], ["C", 0.1667, 0.8333, 0.1749], ["C", 0.0, 0.0, 0.1749], ["C", 0.1667, 0.3333, 0.1749], ["C", 0.3333, 0.6667, 0.1749], ["C", 0.3333, 0.1667, 0.1749], ["C", 0.5, 0.5, 0.1749], ["C", 0.6667, 0.8333, 0.1749], ["C", 0.5, 1.0, 0.1749], ["C", 0.6667, 0.3333, 0.1749], ["C", 0.8333, 0.6667, 0.1749], ["C", 0.8333, 0.1667, 0.1749], ["Si", 1.0, 0.5, 0.2154], ["Si", 0.1667, 0.8333, 0.2154], ["Si", 0.0, 0.0, 0.2154], ["Si", 0.1667, 0.3333, 0.2154], ["Si", 0.3333, 0.6667, 0.2154], ["Si", 0.3333, 0.1667, 0.2154], ["Si", 0.5, 0.5, 0.2154], ["Si", 0.6667, 0.8333, 0.2154], ["Si", 0.5, 1.0, 0.2154], ["Si", 0.6667, 0.3333, 0.2154], ["Si", 0.8333, 0.6667, 0.2154], ["Si", 0.8333, 0.1667, 0.2154], ["C", 0.1667, 0.6667, 0.2289], ["C", 0.3333, 0.0, 0.2289], ["C", 0.1667, 0.1667, 0.2289], ["C", 0.3333, 0.5, 0.2289], ["C", 0.5, 0.8333, 0.2289], ["C", 0.5, 0.3333, 0.2289], ["C", 0.6667, 0.6667, 0.2289], ["C", 0.8333, 0.0, 0.2289], ["C", 0.6667, 0.1667, 0.2289], ["C", 0.8333, 0.5, 0.2289], ["C", 0.0, 0.8333, 0.2289], ["C", 0.0, 0.3333, 0.2289], ["H", 0.1667, 0.6667, 0.2518], ["H", 0.3333, 0.0, 0.2518], ["H", 0.1667, 0.1667, 0.2518], ["H", 0.3333, 0.5, 0.2518], ["H", 0.5, 0.8333, 0.2518], ["H", 0.5, 0.3333, 0.2518], ["H", 0.6667, 0.6667, 0.2518], ["H", 0.8333, 0.0, 0.2518], ["H", 0.6667, 0.1667, 0.2518], ["H", 0.8333, 0.5, 0.2518], ["H", 0.0, 0.8333, 0.2518], ["H", 0.0, 0.3333, 0.2518], ["O", 0.3206, 0.6383, 0.9657], ["Nb", 0.3476, 0.2423, 0.9206], ["O", 0.6929, 0.2434, 0.7341], ["Nb", 0.6429, 0.9811, 0.9392], ["O", 0.6249, 0.3941, 0.6909], ["O", 0.5369, 0.5247, 0.9646], ["O", 0.2018, 0.8118, 0.7693], ["Nb", 0.5236, 0.8474, 0.8694], ["O", 0.3177, 0.8222, 0.6746], ["O", 0.5396, 0.3741, 0.9189], ["Nd", 0.8112, 0.4905, 0.658], ["O", 0.3293, 0.8824, 0.8789], ["O", 0.2771, 0.226, 0.8114], ["O", 0.667, 0.8564, 0.9658], ["O", 0.9967, 0.0185, 0.967], ["O", 0.9535, 0.2838, 0.7201], ["O", 0.2122, 0.0248, 0.8525], ["Nb", 0.1964, 0.5055, 0.9372], ["O", 0.5064, 0.1012, 0.6753], ["Nb", 0.1753, 0.1273, 0.6486], ["Nb", 0.1739, 0.6916, 0.6494], ["Nb", 0.4882, 0.3281, 0.8036], ["O", 0.0191, 0.014, 0.6215], ["O", 0.1401, 0.5627, 0.7316], ["O", 0.6645, 0.3068, 0.6229], ["O", 0.881, 0.6374, 0.7252], ["O", 0.793, 0.0127, 0.7223], ["O", 0.8307, 0.1643, 0.9662], ["Nb", 0.0025, 0.1541, 0.9403], ["O", 0.506, 0.2309, 0.8363], ["Nb", 0.3392, 0.9753, 0.7004], ["Nb", 0.7714, 0.6071, 0.7651], ["O", 0.3234, 0.2716, 0.8802], ["O", 0.0058, 0.1045, 0.6764], ["O", 0.5771, 0.0256, 0.8553], ["Nb", 0.1971, 0.2145, 0.8484], ["Nb", 0.3852, 0.0284, 0.8481], ["O", 0.5995, 0.4858, 0.7437], ["O", 0.4436, 0.4977, 0.8038], ["O", 0.1812, 0.3307, 0.6206], ["O", 0.3295, 0.2029, 0.9631], ["O", 0.6722, 0.8385, 0.6199], ["O", 0.3379, 0.063, 0.9164], ["O", 0.8234, 0.7954, 0.7598], ["O", 0.0532, 0.8179, 0.905], ["O", 0.3191, 0.1601, 0.6207], ["Nb", 0.6534, 0.6943, 0.6445], ["O", 0.1784, 0.823, 0.6207], ["O", 0.6934, 0.3451, 0.966], ["O", 0.4891, 0.2332, 0.7722], ["O", 0.8333, 0.663, 0.9656], ["O", 0.3733, 0.161, 0.7167], ["Nb", 0.317, 0.5517, 0.8153], ["O", 0.3938, 0.7043, 0.8434], ["O", 0.4073, 0.73, 0.7842], ["O", 0.0278, 0.6701, 0.672], ["O", 0.1866, 0.8392, 0.9606], ["O", 0.2288, 0.3349, 0.7449], ["O", 0.9283, 0.2245, 0.7733], ["O", 0.1948, 0.0049, 0.6718], ["Nb", 0.6896, 0.5586, 0.9367], ["O", 0.1789, 0.5164, 0.6668], ["Nb", 0.6414, 0.1183, 0.6468], ["O", 0.1621, 0.4861, 0.7886], ["O", 0.6856, 0.8375, 0.8649], ["O", 0.3719, 0.9486, 0.8123], ["O", 0.1409, 0.3214, 0.9668], ["Nd", 0.9216, 0.8646, 0.7116], ["O", 0.6933, 0.1693, 0.921], ["O", 0.2894, 0.3144, 0.668], ["O", 0.4872, 0.6311, 0.667], ["O", 0.2148, 0.405, 0.8422], ["O", 0.0041, 0.5244, 0.6225], ["Nb", 0.7684, 0.1306, 0.7504], ["O", 0.4971, 0.5165, 0.6213], ["O", 0.8209, 0.281, 0.669], ["O", 0.5145, 0.9996, 0.9651], ["O", 0.2017, 0.6556, 0.9153], ["O", 0.9392, 0.5886, 0.7733], ["O", 0.7211, 0.698, 0.9126], ["O", 0.5025, 0.9974, 0.6196], ["Nb", 0.5585, 0.3101, 0.7251], ["O", 0.0019, 0.485, 0.9649], ["O", 0.8052, 0.1488, 0.6204], ["O", 0.0056, 0.1016, 0.8547], ["Nb", 0.2198, 0.8487, 0.9181], ["O", 0.68, 0.5023, 0.7995], ["O", 0.6201, 0.0185, 0.7749], ["Nb", 0.8742, 0.1564, 0.6883], ["Nb", 0.3099, 0.4798, 0.6497], ["O", 0.7804, 0.7317, 0.6737], ["O", 0.1396, 0.862, 0.7187], ["Nb", 0.0705, 0.6833, 0.7422], ["O", 0.112, 0.1232, 0.9149], ["O", 0.4176, 0.9324, 0.7321], ["O", 0.8229, 0.4921, 0.9183], ["O", 0.3151, 0.644, 0.6209], ["O", 0.8309, 0.0186, 0.92], ["O", 0.5203, 0.8533, 0.9121], ["O", 0.7878, 0.6424, 0.6215], ["Nb", 0.1032, 0.3846, 0.7528], ["Nb", 0.8279, 0.3467, 0.9373], ["O", 1.0, 0.3332, 0.9229], ["Nd", 0.907, 0.9077, 0.8857], ["Nb", 0.4048, 0.8898, 0.7755], ["O", 0.6984, 0.0076, 0.6701], ["O", 0.2984, 0.4298, 0.9222]]}, "definitions": "The barrier for holes is the channel's valence edge less the insulator's, and that for electrons is the insulator's conduction edge less the channel's. By our own rule, the glass's valence edge passes over one filled level for every 20 anions, which in oxides usually puts it 0.2 to 0.7 eV under the highest, and with nitrogen can put it further. Its conduction edge passes over up to as many empty levels that are spread over fewer than ten atoms.", "run_times": ["r²SCAN and HSE06 on the channel's crystal in our DFT code (8 atoms): 8 s on 16 vCPUs (Intel Xeon).", "melt, quench and vibrations of the glass with PET-MAD, 6 runs (102 atoms): 1,834 to 2,018 s each on 4 vCPUs (AMD EPYC).", "r²SCAN relaxation of the glass in our DFT code, 6 runs (102 atoms): 202 to 1,557 s each on 16 vCPUs (AMD EPYC, Intel Xeon).", "levels of the glass in our DFT code, once with HSE06 and twice with dielectric-dependent PBE0, 6 runs (102 atoms): 469 to 1,595 s each on 16 vCPUs (AMD EPYC, Intel Xeon).", "melt and quench of the insulator on the channel with PET-MAD, 10 runs (275 atoms): 1,355 to 1,868 s each on 16 vCPUs (AMD EPYC).", "r²SCAN relaxation of the stack in our DFT code, 10 runs (371 atoms): 282 to 1,020 s each on 16 vCPUs (AMD EPYC, Intel Xeon)."]}